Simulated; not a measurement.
{"formula": "TiRu4Al3", "space_group": "I4/mmm", "property": "optical response and colour of a metal", "method": {"name": "r²SCAN", "program": "dft", "known_error": "In our tests on 21 metals, its reflectance near 633 nm missed the measured one by 4 percentage points in the median, but by 19 to 28 in copper, TiN and AuAl₂, and in an earlier test by 38 in VN."}, "notes": ["The spectrum is that of independent particles, without local fields or spin–orbit coupling. The free electrons' damping isn't calculated, but taken as 0.1 eV. The transitions between bands are smeared by 0.1 eV, and their lifetimes, which would smooth peaks and dips, are left out.", "A reflectance is a flat surface's at normal incidence, and the colour is that of its mirror reflection in daylight. They and ε are means over polarisations. The film is free-standing and has that mean ε, and the sunlight is AM1.5G. The sphere is far smaller than the wavelength, and a value for a range is a mean over photon energy. The dip is the lowest clear local minimum from 390 to 750 nm, and its place is only rough.", "The lowest plasmon is taken as the first energy at which ε₁ rises through zero with an ε₂ under 2, or under 5 if that zero is sharp. The strongest peak of energy loss can lie far higher. Over 8 eV ε₁ often grazes zero, so the plasmon can be many eV wide, and another zero could have counted. Its energy hasn't been tested against measurement."], "structure": {"cell": {"a": 4.256, "c": 11.974}, "sites": [["Ti", "2a", 0, 0, 0], ["Ru", "8g", 0, 0.5, 0.1275], ["Al", "2b", 0, 0, 0.5], ["Al", "4e", 0, 0, 0.2505]], "relaxed_in": "r²SCAN", "starting_structure": "a calculated one from the Alexandria database"}, "values": {"unscreened_plasma_energy_of_free_electrons_eV": 5.33, "least_unscreened_plasma_energy_over_polarisations_eV": 4.72, "polarisation_of_plasmon_and_onset": "across c", "lowest_plasmon_eV": 19.77, "interband_onset_eV": null, "reflectance_percent": {"450 nm": 46, "550 nm": 39, "633 nm": 39, "650 nm": 40}, "permittivity_at_633_nm": {"ε1": 3.6, "ε2": 10}, "dip_in_reflectance": {"wavelength_nm": 600, "reflectance_percent": 37}, "interband_ε2": {"0.5 eV": 53, "0.75 eV": 29, "1 eV": 19, "1.25 eV": 14, "1.5 eV": 13, "2 eV": 9.6, "3 eV": 18, "5 eV": 8.5}, "colour_CIELAB": {"L*": 69, "a*": 1, "b*": -7, "C*": 7}, "sunlight_absorbed_by_an_opaque_piece_percent": 44, "daylight_through_a_10_nm_film_percent": 36, "width_of_hyperbolic_range_eV": 0.0, "absorption_of_a_small_sphere_in_water_um2_per_um3": {"400 to 700 nm": 12, "700 to 1350 nm": 8.8}, "mean_interband_ε2_from_800_to_2500_nm": 23}, "ground_state": {"method": "r²SCAN", "program": "dft", "energy_above_hull_meV_per_atom": 0, "magnetic_order": "none"}, "notes_on_the_results": {"notes": ["The free electrons' plasma energy is 5.33 eV (5.6 across c and 4.7 along c). The plasmon is given for light polarised across c, where the crystal conducts best. That polarisation's ε₁ first rises through zero at 1.67 eV, but with an ε₂ of 9.2 that is too damped to count as a plasmon. The lowest zero that is sharp, or has little loss, is the plasmon at 19.77 eV.", "Up to 8 eV, the mean ε₂ of the transitions between bands has a local peak of 20 at 3.6 eV. For light polarised across c, the ε₂ of the transitions between bands is already over 1 at 0.3 eV, the lowest energy that is looked at, so no onset is given. A clear window, in which it stays under 1 just above the plasmon, is looked for only where the plasmon lies under 5 eV.", "At 633 nm, by axis, ε is 5.5 + 10i across c and −0.28 + 9.6i along c. Depending on the polarisation, it reflects 37% across c and 42% along c, a contrast of 5 points.", "Between 0.5 and 5 eV, a small sphere of it in water absorbs with its most prominent peak at 1.64 eV, where its cross-section for each volume is 15 μm² per μm³ and ε is −0.69 + 9.3i for the polarisation that absorbs most. By 5 eV that cross-section has risen further, to 62. The sphere's plasmon needs ε₁ near −3.5 and a small ε₂.", "From 1.67 eV to 1.96 eV, ε₁ is negative for one polarisation and positive for another, and that is the widest of several such stretches. But to count as hyperbolic it has to be larger in size than ε₂ in both, and no such range is 0.05 eV wide. Within that stretch it comes nearest at 1.80 eV, where ε is 3.5 + 9.4i across c and −4.8 + 13i along c."]}, "run_times": {"this_property": ["r²SCAN single point with independent-particle optics (8 atoms, 576 k-points, 104 bands, k·p interpolation between the k-points): 70 s on 4 vCPUs (AMD EPYC)."]}}